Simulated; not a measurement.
{"subject": "A step of wet etching: the Ge–Si bond of GeH₂(SiH₃)–SiH₃, attacked in water by HF₂⁻, with 2 further water molecules", "context": "The cluster is a free molecule that stands for one site of SiGe, with no lattice to hold it. The etchant is met in buffered and dilute HF. Clusters and etchants are crossed systematically, so this needn't be a workable etch, and one step's rate isn't a film's etch rate.", "cluster_smiles": "[SiH3][GeH2:1][SiH3:2]", "etchant_smiles": "[F-:3].F", "numbered_atoms": "1 is the centre, 2 leaves it, and 3 or an atom like it attacks. Protons on N, O, S and halogens are free to move, so the names are of the starting forms.", "total_charge": -1, "method": {"search": "A learned potential (OrbMol-v2), with a correction for the solvent that we fitted to DFT, searched at random for the complexes, intermediates and saddles, with protons passing directly or by way of the other molecules. It kept only paths on which the named etchant breaks the named bond, though a water may bind the centre too, and which leave the cluster's other bonds whole. So an attack by another of the molecules, on another bond or on a capping group may be faster. Most of that search ran on a quicker network that we taught to copy the potential, which then refined the lowest. All structures are closed shells, so no path by way of radicals, or of the solid's own electrons and holes, was searched.", "structures_and_vibrations": "B3LYP-D4 in PySCF, in a C-PCM continuum of water with SMD's radii (but at least 2 Å for metals), then converged the lowest candidates, followed each saddle downhill to both its ends by relaxations in short steps, and gave the vibrations, by differences of its forces. Its basis is def2-SVP on H to F, and def2-TZVP on heavier atoms without the main groups' f functions, with diffuse functions on N, chalcogens and halogens. Every structure, vibration and energy here is from DFT or beyond. ", "energies": "Final energies are single points by PySCF, in the def2-TZVPD basis with density fitting, in SMD's continuum of water at 25 °C, with SMD18's radii for Br and I and at least 2 Å for each metal. Elements past Kr have def2's scalar-relativistic core potentials, and there is no other relativity, no spin–orbit coupling and no counterpoise correction. The second continuum is C-PCM, with 1.2 times the van der Waals radii (1.32 Å for H, and at least 2.4 Å for metals) and no surface tensions. The values in a vacuum are on the same structures. There most ions with two or more negative charges don't bind their last electrons, which only the basis holds in. CCSD(T) is a composite estimate of its basis limit in a vacuum, with ωB97M-V's solvation energy added: Hartree–Fock in quadruple zeta, MP2's correlation extrapolated from triple and quadruple zeta (both by PySCF), and Psi4's DLPNO-CCSD(T) less its local MP2 in triple zeta, with its normal cut-offs, but for a tight one on pairs and looser ones on triples. The bases are jun-cc-pV(n+d)Z for H, B to F and Al to Cl, cc-pwCVnZ for the d block, and aug-cc-pwCVnZ less its highest diffuse shell for the heavier p block, with core potentials from Cu on. The d block's outer cores and the heavier p block's d shells are correlated, and other cores are frozen. On 14 small reactions of ours, the local approximation was 0.014 eV (0.6% of their mean size) from canonical CCSD(T) on average, and at most 0.04 eV (3%), and bound every complex a little too weakly.", "charges_and_bond_orders": "Charges, Wiberg's bond orders (both in intrinsic atomic orbitals) and frontier levels are ωB97M-V's in SMD. Atoms are numbered by their lines in that point's own structure, and angles are in degrees.", "free_energies": "A free energy adds to each method's energy the zero-point and thermal terms of a rigid rotor and harmonic oscillator, with Grimme's free-rotor entropy for soft modes, at 1 mol/L. Each state is the lowest arrangement that was found for it, with no symmetry number or entropy of conformers, so values are for one bond. Changes of conformer and of hydrogen bonds, the moves of protons away from an intermediate's centre or within the reactants' and products' complexes, and a metal's uptake of water are all taken to be fast.", "barriers_and_rates": "The barrier is the largest rise in free energy along the path, from the separate reactants, their complex, or any intermediate that is reached before that rise's top. B3LYP-D4, with estimated thermal terms, judges which minima off the path are so reached. But where such a minimum seemed deep enough to raise the barrier, and its way in lay within about 30 kJ/mol of that top, ωB97M-V at 25 °C settles it for all methods. Every method's barrier is along the path that is lowest by ωB97M-V, which needn't be its own lowest. Rates are Eyring's, with no tunnelling or recrossing. The continuum is that of pure water at 25 °C at every temperature, which is a rough stand-in for a hot or concentrated bath, and its own entropy is counted in the energy. Bringing molecules together costs a gas's entropy here, so a barrier from the separate reactants probably grows too fast with temperature, by roughly 15 kJ/mol in 100 K, and these rates give no reliable activation energy."}, "known_errors": "These calculations missed their check against measurements, in every method. On 31 measured rates of molecules in water, ωB97M-V's barriers are 13 kJ/mol (17%) off on average, which is over a hundredfold in rate. It orders 49 of 53 clearly different pairs of molecules' rates rightly, but its differences are about as far off as the measured ones are large. Against 19 etch rates of Si, Ge and their compounds, each taken as one site's barrier, it's 27 kJ/mol (30%) off, and orders only 16 of 21 clear pairs rightly, so it doesn't predict selectivities. Its 22 activation energies are 30 kJ/mol (51%) too low on average. No molecule tested an oxidation, fluoride's attack on Si, or any bond of Si or Ge but Si–O, and nothing tested HfO₂, ZrO₂, a low-k film or any III–V compound but AlN. For bonds of Ge, ωB97M-V rightly makes SiGe slower than Si in TMAH, but with a barrier 40 kJ/mol (46%) too high. That of Ge in H₂O₂ is 57 (83%) too high, which wrongly makes it slower than Si there, though it really etches far faster. In our own tests, three new searches in place of the one, with an earlier and less thorough way of following them up, moved 102 barriers by 4 kJ/mol (6%) on average, 13 of them by over 10, and by at most 26. Converging and vibrating the structures again in a triple-zeta basis on every atom moved 21 smaller cases' barriers by 1.2 kJ/mol (1.4%) on average, and by at most 4. The forces leave out the grid's response. Adding it, on a finer grid, moved 34 structures' free energies by 0.3 kJ/mol on average (0.4% of a typical barrier), and by at most 3.", "separate_reactants": {"about": "The zero of every level is the cluster alone at 1 mol/L, and the etchant together with its waters at 1 mol/L, each in the continuum. The etchant's waters are arranged as in a further search, for forms with fewer hydrogen bonds, whose softer vibrations lower the free energy. ", "cluster": {"centre": "Ge2", "centre's_charge": 0.05, "centre's_neighbours": [{"atoms": "Ge2–Si3", "group": "SiH₃, which leaves", "length_ang": 2.391, "bond_order": 1.0, "charge": 0.44}, {"atoms": "Ge2–Si1", "group": "SiH₃", "length_ang": 2.391, "bond_order": 1.0, "charge": 0.44, "angle_from_the_leaving_atom": 111}, {"atoms": "Ge2–H7", "group": "H", "length_ang": 1.545, "bond_order": 0.97, "charge": -0.07, "angle_from_the_leaving_atom": 109}, {"atoms": "Ge2–H8", "group": "H", "length_ang": 1.545, "bond_order": 0.97, "charge": -0.07, "angle_from_the_leaving_atom": 109}], "highest_filled_eV": -9.633, "lowest_empty_eV": 1.108}, "etchant_with_its_waters": {"molecules": "HF₂⁻ + 2 H₂O", "highest_filled_eV": -11.267, "imaginary_modes_counted_as_real_per_cm": ["16i", "4i"]}}, "mechanism": "direct: no adduct of the new group was found to lie on the path", "lowest_path_found": [{"point": "the reactants' complex", "molecules": "GeSi₂H₈ + HF₂⁻ + 2 H₂O", "free_energy_at_25_C_kJ_per_mol": {"ωB97M-V": 36.1, "PBE0-D3(BJ)": 36.3, "r²SCAN-D4": 32.5, "LC-ωPBE-D3(BJ)": 37.7, "CCSD(T)": 40.7, "ωB97M-V in C-PCM": 40.6}, "energy_without_thermal_terms_by_ωB97M-V_kJ_per_mol": -21.5, "centre": "Ge2", "centre's_charge": 0.05, "centre's_neighbours": [{"atoms": "Ge2–Si3", "group": "SiH₃, which leaves", "length_ang": 2.39, "bond_order": 1.0, "charge": 0.43}, {"atoms": "Ge2–Si1", "group": "SiH₃", "length_ang": 2.39, "bond_order": 1.0, "charge": 0.44, "angle_from_the_leaving_atom": 111}, {"atoms": "Ge2–H11", "group": "H", "length_ang": 1.541, "bond_order": 0.97, "charge": -0.07, "angle_from_the_leaving_atom": 110}, {"atoms": "Ge2–H12", "group": "H", "length_ang": 1.546, "bond_order": 0.97, "charge": -0.07, "angle_from_the_leaving_atom": 109}]}, {"point": "saddle 1", "what": "Between the two ends of its descents, Ge2–F4 forms, Ge2–Si3 breaks and H16 moves from F5 to Si3.", "unstable_mode_per_cm": "376i", "that_mode_mostly_changes": ["Si3–H16", "F5–H16"], "free_energy_at_25_C_kJ_per_mol": {"ωB97M-V": 164.9, "PBE0-D3(BJ)": 170.7, "r²SCAN-D4": 160.2, "LC-ωPBE-D3(BJ)": 179.2, "CCSD(T)": 184.9, "ωB97M-V in C-PCM": 169.4}, "energy_without_thermal_terms_by_ωB97M-V_kJ_per_mol": 112.4, "centre": "Ge2", "centre's_charge": 0.63, "centre's_neighbours": [{"atoms": "Ge2–Si3", "group": "SiH₃, which leaves", "length_ang": 3.281, "bond_order": 0.14, "charge": -0.02}, {"atoms": "Ge2–Si1", "group": "SiH₃", "length_ang": 2.392, "bond_order": 0.97, "charge": 0.43, "angle_from_the_leaving_atom": 83}, {"atoms": "Ge2–F4", "group": "F", "length_ang": 1.872, "bond_order": 0.5, "charge": -0.61, "hydrogen_bonds_accepted": 1, "angle_from_the_leaving_atom": 168}, {"atoms": "Ge2–H11", "group": "H", "length_ang": 1.537, "bond_order": 0.94, "charge": -0.08, "angle_from_the_leaving_atom": 69}, {"atoms": "Ge2–H12", "group": "H", "length_ang": 1.529, "bond_order": 0.94, "charge": -0.08, "angle_from_the_leaving_atom": 89}], "other_changing_bonds": [{"atoms": "Si3–H16", "length_ang": 1.899, "bond_order": 0.47}, {"atoms": "F5–H16", "length_ang": 1.123, "bond_order": 0.41}]}, {"point": "the products' complex", "molecules": "GeSiH₅F₂⁻ + SiH₄ + 2 H₂O", "free_energy_at_25_C_kJ_per_mol": {"ωB97M-V": 21.2, "PBE0-D3(BJ)": 46.8, "r²SCAN-D4": 31.6, "LC-ωPBE-D3(BJ)": 35.4, "CCSD(T)": 40.6, "ωB97M-V in C-PCM": 26.7}, "energy_without_thermal_terms_by_ωB97M-V_kJ_per_mol": -27.7, "centre": "Ge2", "centre's_charge": 0.72, "centre's_neighbours": [{"atoms": "Ge2–Si3", "group": "SiH₄, which leaves", "length_ang": 4.121, "bond_order": 0, "charge": 0.58}, {"atoms": "Ge2–Si1", "group": "SiH₃", "length_ang": 2.383, "bond_order": 0.97, "charge": 0.41}, {"atoms": "Ge2–F4", "group": "F", "length_ang": 1.915, "bond_order": 0.44, "charge": -0.69, "hydrogen_bonds_accepted": 0}, {"atoms": "Ge2–F5", "group": "F", "length_ang": 2.146, "bond_order": 0.26, "charge": -0.65, "hydrogen_bonds_accepted": 2}, {"atoms": "Ge2–H11", "group": "H", "length_ang": 1.537, "bond_order": 0.93, "charge": -0.11}, {"atoms": "Ge2–H12", "group": "H", "length_ang": 1.536, "bond_order": 0.94, "charge": -0.1}], "imaginary_modes_counted_as_real_per_cm": ["7i"]}], "barrier": {"at_25_C_kJ_per_mol": {"ωB97M-V": 164.9, "PBE0-D3(BJ)": 170.7, "r²SCAN-D4": 160.2, "LC-ωPBE-D3(BJ)": 179.2, "CCSD(T)": 184.9, "ωB97M-V in C-PCM": 169.4}, "range_over_the_methods_kJ_per_mol": 24.7, "that_range_as_percent_of_ωB97M-V's_barrier": 15, "by_ωB97M-V_it_runs": "from the separate reactants to saddle 1", "its_parts_by_ωB97M-V_kJ_per_mol": {"energy_in_a_vacuum": 66.8, "the_continuum": 45.6, "zero_point_energy": -3.0, "thermal_enthalpy": 0.0, "minus_T_times_entropy": 55.5}, "the_same_rise_by_the_structures'_B3LYP-D4_kJ_per_mol": 178.4}, "rates": [{"celsius": 25, "barrier_by_ωB97M-V_kJ_per_mol": 164.9, "log10_of_the_rate_per_second_with_1_mol_per_L_of_etchant": {"ωB97M-V": -16.1, "PBE0-D3(BJ)": -17.1, "r²SCAN-D4": -15.3, "LC-ωPBE-D3(BJ)": -18.6, "CCSD(T)": -19.6, "ωB97M-V in C-PCM": -16.9}, "log10_of_the_dilute_rate_constant_from_the_separate_reactants_by_ωB97M-V_L_per_mol_s": -16.1}, {"celsius": 80, "barrier_by_ωB97M-V_kJ_per_mol": 175.0, "log10_of_the_rate_per_second_with_1_mol_per_L_of_etchant": {"ωB97M-V": -13.0, "PBE0-D3(BJ)": -13.9, "r²SCAN-D4": -12.3, "LC-ωPBE-D3(BJ)": -15.1, "CCSD(T)": -16.0, "ωB97M-V in C-PCM": -13.7}}], "net_reaction": {"about": "That bond's reaction with the neutral reagent, between separate molecules in the continuum with no explicit water, each at 1 mol/L but for water, which is pure. Against eight measured equilibria, ωB97M-V's net reactions are 28 kJ/mol (109%) too favourable for the four in which HF replaces a borate's OH, and 6 (47%) off on average for the rest. Against the NBS tables (Wagman et al., J. Phys. Chem. Ref. Data 11, Suppl. 2, 1982), ωB97M-V in SMD hydrates a lone HF 14 kJ/mol (43%) too weakly, and a water 4 kJ/mol (16%) too strongly, which by itself makes the side with HF too high.", "smiles": "F + [SiH3][GeH2][SiH3] >> [F][GeH2][SiH3] + [SiH4]", "free_energy_at_25_C_kJ_per_mol": {"ωB97M-V": -35.2, "PBE0-D3(BJ)": -17.0, "r²SCAN-D4": -30.0, "LC-ωPBE-D3(BJ)": -25.3, "CCSD(T)": -23.0, "ωB97M-V in C-PCM": -32.1}, "energy_without_thermal_terms_by_ωB97M-V_kJ_per_mol": -26.7}, "other_saddles_or_held_points": {"about": "These are the structures' own B3LYP-D4 energies, with no thermal terms, above the reactants' complex. None is on the paths above.", "list": [{"between": ["the products' complex", "a side reaction's product"], "is_a_saddle": false, "energy_kJ_per_mol": 52.3, "changing_bonds_ang": ["Si–F 3.28"]}, {"between": ["the products' complex", "an intermediate with the bond broken and a new group on the centre"], "is_a_saddle": true, "energy_kJ_per_mol": 154.5, "changing_bonds_ang": ["Si–H 1.99", "F–H 1.18", "O–H 1.18", "O–H 1.13"]}, {"between": ["the reactants' complex", "an intermediate with the bond broken and a new group on the centre"], "is_a_saddle": true, "energy_kJ_per_mol": 160.2, "changing_bonds_ang": ["Ge–Si 4.08", "Ge–F 1.83"]}, {"between": ["the reactants' complex", "an intermediate with the bond broken and a new group on the centre"], "is_a_saddle": true, "energy_kJ_per_mol": 162.3, "changing_bonds_ang": ["Ge–F 1.83", "Ge–O 3.11"]}, {"between": ["the products' complex", "an intermediate with the bond broken and a new group on the centre"], "is_a_saddle": true, "energy_kJ_per_mol": 166.3, "changing_bonds_ang": ["Si–H 1.88", "F–H 1.07", "O–H 1.31", "O–H 1.21"]}]}, "starts_in_the_search": 9662, "series": ["Ge–SiH₃, with H or SiH₃ on the centre, in which what changes is the number of SiH₃ groups on the centre", "Ge(SiH₃)–SiH₃, with H or OH on the centre, in which what changes is the number of OH groups on the centre", "Ge(SiH₃)–SiH₃, with H or F on the centre, in which what changes is the number of F groups on the centre", "MH₂ with two M′H₃ groups, one of which leaves, in which what changes is the elements M and M′", "GeH₂(SiH₃)–SiH₃ with each etchant"], "structures_ang": {"the separate cluster": ["Si -1.481 -1.152 -0.720", "Ge -0.502 0.791 0.270", "Si 1.864 0.550 0.514", "H -1.223 -2.344 0.131", "H -2.951 -0.991 -0.875", "H -0.888 -1.396 -2.061", "H -0.806 2.025 -0.609", "H -1.141 1.042 1.655", "H 2.465 1.764 1.126", "H 2.170 -0.618 1.382", "H 2.494 0.328 -0.813"], "the reactants' complex": ["Si -2.275 1.436 -0.365", "Ge -1.582 -0.814 0.046", "Si -0.690 -1.067 2.250", "F 2.043 -1.159 -2.568", "F 1.346 1.012 -2.387", "O 2.507 -1.336 0.159", "O 1.841 1.420 0.197", "H -3.409 1.791 0.527", "H -2.710 1.616 -1.776", "H -1.155 2.375 -0.093", "H -0.542 -1.242 -1.007", "H -2.804 -1.750 -0.106", "H -0.111 -2.422 2.444", "H 0.363 -0.054 2.512", "H -1.777 -0.876 3.247", "H 1.696 -0.101 -2.501", "H 2.368 -1.416 -0.808", "H 1.595 1.352 -0.758", "H 1.014 1.631 0.656", "H 2.281 -0.397 0.331"], "saddle 1": ["Si 0.475 1.751 -0.128", "Ge 1.054 -0.551 -0.420", "Si 0.945 -0.594 2.859", "F 1.495 -0.551 -2.240", "F -1.734 -0.801 1.521", "O -2.721 -0.137 -0.989", "O -1.046 -0.296 -3.292", "H 1.620 2.439 0.518", "H -0.740 1.920 0.698", "H 0.250 2.346 -1.471", "H 2.395 -1.019 0.169", "H -0.009 -1.650 -0.451", "H 0.457 -0.360 4.268", "H 1.788 -1.833 3.021", "H 1.989 0.484 2.721", "H -0.670 -0.707 1.867", "H -2.064 -0.235 -1.710", "H -2.270 -0.399 -0.162", "H -0.098 -0.379 -3.061", "H -1.117 0.571 -3.720"], "the products' complex": ["Si -0.109 1.206 1.439", "Ge 0.650 -1.003 0.966", "Si 2.366 1.209 -2.058", "F 2.442 -0.798 1.609", "F -1.356 -1.268 0.248", "O -3.208 -1.457 2.114", "O -1.926 -0.190 -2.091", "H -0.592 1.850 0.192", "H -1.237 1.150 2.405", "H 0.965 2.053 2.022", "H 1.092 -1.381 -0.457", "H 0.336 -2.168 1.917", "H 2.345 1.602 -0.629", "H 3.192 -0.012 -2.226", "H 2.946 2.314 -2.862", "H -1.699 -0.586 -1.212", "H -3.536 -2.367 2.076", "H -2.519 -1.407 1.404", "H 0.982 0.941 -2.517", "H -1.135 0.310 -2.341"]}, "run_times": ["search by a learned potential (OrbMol-v2) plus a model of solvation, 3 runs (9 to 20 atoms): 19 to 738 s each on 16 vCPUs (AMD EPYC).", "convergence of saddles, with the descents to their ends, by B3LYP-D4 in C-PCM water, in PySCF, 5 runs (20 atoms): 388 to 1,823 s each on 8 vCPUs (AMD EPYC, Intel Xeon).", "relaxation of the lowest candidates by B3LYP-D4 in C-PCM water, in PySCF, 2 runs (20 atoms): 190 to 301 s each on 8 vCPUs (AMD EPYC, Intel Xeon).", "vibrations by B3LYP-D4 in C-PCM water, in PySCF, 3 runs (20 atoms): 375 to 394 s each on 16 vCPUs (AMD EPYC, Intel Xeon).", "def2-TZVPD single points in PySCF, in four functionals in SMD water, and in ωB97M-V also in C-PCM and a vacuum, 13 runs (2 to 20 atoms): 11 to 656 s each on 4 vCPUs (AMD EPYC, Intel Xeon).", "relaxation of the lowest candidates by B3LYP-D4 in C-PCM water, in PySCF, 5 runs (2 to 11 atoms): 12 to 82 s each on 4 vCPUs (AMD EPYC).", "vibrations by B3LYP-D4 in C-PCM water, in PySCF, 5 runs (2 to 11 atoms): 7 to 152 s each on 4 vCPUs (AMD EPYC, Intel Xeon).", "search by a learned potential (OrbMol-v2) plus a model of solvation, 3 runs (2 to 8 atoms): 11 to 25 s each on 4 vCPUs (AMD EPYC)."]}